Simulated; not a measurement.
{"formula": "CeO2", "space_group": "Fm-3m", "property": "the elastic constants, and the bulk, shear and Young's moduli, in a hybrid", "method": {"name": "small strains in a hybrid, starting from the crystal as relaxed in PBE0", "program": "dft", "run_in": "PBE0", "as_run": ["The DFT code strained the relaxed crystal in PBE0. Its stresses are corrected for a coarse k-mesh by runs of r²SCAN."], "in_general": "The crystal is strained slightly along each independent direction, in the hybrid that relaxed it and its own magnetic order. Each cell's atoms are relaxed on a coarse k-mesh, and r²SCAN's change of stress on a fine one corrects for that, except in a magnetic or correlated insulator, or where a strain nearly closes r²SCAN's gap. The moduli are Hill's means at 0 K. The DFT code relaxes the crystal and each strained cell's atoms, and gives the stresses. Our own scripts combine them and fit the constants."}, "notes": ["The DFT code strained the relaxed crystal in PBE0. Its stresses are corrected for a coarse k-mesh by runs of r²SCAN."], "structure": {"cell": {"a": 5.396}, "sites": [["Ce", "4a", 0, 0, 0], ["O", "8c", 0.25, 0.25, 0.25]], "relaxed_in": "PBE0", "starting_structure": "a measured one from the Crystallography Open Database"}, "values": {"bulk_modulus_in_GPa": 209, "shear_modulus_in_GPa": 83, "Young's_modulus_in_GPa": 219}, "notes_on_the_results": {"notes": ["Elastic constants in GPa (atoms relaxed under strains of about 1%): C₁₁ = 403, C₁₂ = 112, C₄₄ = 55.7.", "A polycrystal, by Hill's mean: bulk modulus 209 GPa, shear modulus 82.8 GPa, Young's modulus 219 GPa, Poisson's ratio 0.32.", "Held at the hybrid's lattice and not its own, and with its atoms relaxed, r²SCAN gives a bulk modulus of 212 GPa and a shear modulus of 84.8 GPa."]}, "run_times": {"this_calculation": ["r²SCAN relaxation in a fixed cell for the elastic constants, 3 runs (3 atoms, 432 k-points): from 3 s (1 step) to 7 s (3 steps) on 4 vCPUs (AMD EPYC), summing to 17 s.", "PBE0 relaxation in a fixed cell for the elastic constants, 2 runs (3 atoms, 5×5×5 k-mesh, 4 steps): 18 to 21 s each on 16 vCPUs.", "r²SCAN single point for the elastic constants, 4 runs (3 atoms): from 3 s (5×5×5 k-mesh) to 4 s (432 k-points) on 4 vCPUs (AMD EPYC), summing to 14 s.", "Together these used 12 vCPU-minutes."]}}